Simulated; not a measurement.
{"formula": "ZrGe1.5Si0.5", "space_group": "Cmcm", "property": "random alloy", "of": {"alloy": "Zr(Ge1-xSix)2", "x": 0.25}, "method": {"name": "r²SCAN on a special quasirandom cell of 60 atoms, at 0 K and without the entropy of mixing", "program": "The DFT code, and icet 4.0 for the arrangement", "known_error": "We have no test on such alloys, and in our tests on eight alloys of two metals, the mixing energy missed the measured or fitted one by 17 meV per atom on average, and by 48 in Cu–Au."}, "notes": ["Neither end member was found to have moments, and the cell was calculated without spin.", "Si is spread evenly over 2 kinds of site, though real atoms may prefer one.", "The formation energy is relative to ω-Zr (lower in r²SCAN than its usual form), diamond Ge and diamond Si."], "values": {"mixing_energy_meV_per_atom": 7.9, "interaction_parameter_eV_per_shared_site": 0.063, "formation_energy_eV_per_atom": -0.626, "density_g_per_cm3": 6.63, "volume_Å3_per_atom": 17.88, "volume_above_vegards_law_percent": 0.0}, "structure": {"cell": {"a": 3.779, "b": 15.167, "c": 3.743}, "sites": [["Zr", "4c", 0, 0.1063, 0.25], [{"Ge": 0.75, "Si": 0.25}, "4c", 0, 0.4441, 0.25], [{"Ge": 0.75, "Si": 0.25}, "4c", 0, 0.7497, 0.25]], "relaxed_in": "r²SCAN", "starting_structure": "one between the relaxed ZrGe2 and ZrSi2, both begun in the structure of ZrGe2, which is a measured one from the Crystallography Open Database"}, "ground_state": {"method": "r²SCAN", "program": "dft", "energy_above_hull_meV_per_atom": 14}, "notes_on_the_results": {"notes": ["Among measured and predicted phases the hull is of ZrGe2 (Cmcm), ZrSi (Cmcm) and Ge, and lies 6 meV per atom below the end members in this structure, from which the mixing energy is taken.", "The mixing energy takes the end members on the cell's own k-points, and would be 7.8 meV per atom with them on their usual meshes. In our tests on small cells of metals, the k-points left errors of up to 4 meV per atom in the mixing energy.", "The structure is the supercell's average, in ZrGe2's symmetry, and the atoms lie up to 0.07 Å from its sites. A learned potential took the relaxation's first steps, and DFT finished it."]}, "run_times": {"this_property": ["r²SCAN single point, 5 runs (6 atoms): from 6 s (270 k-points, light settings) to 12 s (800 k-points) on 4 vCPUs (AMD EPYC), summing to 43 s.", "r²SCAN relaxation (6 atoms, 360 k-points, 6 steps): 14 s on 4 vCPUs (AMD EPYC).", "r²SCAN single point with band energies, 2 runs (6 atoms, 432 k-points): 8 s (bands at 302 k-points) and 11 s (bands at 1,074 k-points) on 16 vCPUs (AMD EPYC).", "r²SCAN single point with band energies, 2 runs (6 atoms, 432 k-points): 6 s (bands at 24 k-points) and 6 s (bands at 18 k-points) on 4 vCPUs (AMD EPYC).", "The learned potential PET-MAD, first guess at the structure, which DFT may not use (6 atoms): 7 s on 4 vCPUs (AMD EPYC).", "r²SCAN single point, 6 runs (6 atoms): from 5 s (320 k-points, spin-polarised, light settings) to 17 s (800 k-points) on 4 vCPUs (Intel Xeon), summing to 53 s.", "r²SCAN single point (60 atoms, 80 k-points): 3.3 min on 16 vCPUs (Intel Xeon).", "r²SCAN relaxation (6 atoms, 384 k-points, 5 steps): 15 s on 4 vCPUs (Intel Xeon).", "r²SCAN relaxation, 2 runs (5 steps): 9 s (6 atoms, 896 k-points) and 1.9 min (60 atoms, 36 k-points) on 16 vCPUs (Intel Xeon).", "r²SCAN single point with band energies (6 atoms, 448 k-points, bands at 351 k-points): 6 s on 16 vCPUs (Intel Xeon).", "The learned potential PET-MAD, relaxations of the shaken end members, with the choice of their supercell (60 atoms): 24 s on 4 vCPUs (AMD EPYC).", "icet and the learned potential PET-MAD, search for a special quasirandom structure, and its relaxation to start DFT from (60 atoms): 24 s on 4 vCPUs (AMD EPYC).", "Together these used 1.8 vCPU-hours.", "Its runs, timed or not, include those on its pure end members."]}}